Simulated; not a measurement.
{"formula": "Sr2AcCoO5", "space_group": "I4/mcm", "property": "magnetic ordering temperature, exchange couplings and magnons", "method": {"name": "r²SCAN+U (U = 2.3 eV on Co) fit to collinear orders' energies, with a classical Monte Carlo", "program": "The DFT code and UppASD 6.0.2", "known_error": "On oxides and fluorides with a U it was mostly too low, and came within a quarter of the measured ordering temperature for 7 of 9 in our first test but only 1 of 11 in a second, where it gave 0.1 to 2 times the measured one, and it was far too high for a ferromagnetic iodide."}, "notes": ["The couplings are from the energies of collinear orders, with the relaxed crystal held. 12 runs were made, in cells of up to 36 atoms. The k-meshes have 16 to 32 points.", "The magnons are from linear spin-wave theory without anisotropy.", "The Curie–Weiss temperature is much rougher than an ordering temperature, and can have the wrong sign where couplings compete.", "A coupling's neighbours are the number of such pairs that an atom of its first site has, on average.", "With the same couplings, quantum spins S would have mean-field and Curie–Weiss temperatures (S + 1)/S times as large as these classical ones.", "With a U the couplings and magnons may still be too strong. Classical spins order too low, which can hide that in the temperature.", "The values leave out spin–orbit coupling.", "The remaining notes are on the crystal's structure and ground state.", "In our tests on oxides, the gap in r²SCAN with a U missed measured ones by 0.5 eV on average, and was about as often too wide as too narrow.", "r²SCAN+U can choose the wrong magnetic order, or give one to a crystal that really has none."], "caution": "Some of these results are doubtful; see the notes after them.", "structure": {"cell": {"a": 6.782, "c": 11.47}, "sites": [["Sr", "8h", 0.17, 0.67, 0], ["Co", "4b", 0, 0.5, 0.25], ["Ac", "4a", 0, 0, 0.25], ["O", "4c", 0, 0, 0], ["O", "16l", 0.1501, 0.6501, 0.3501]], "relaxed_in": "r²SCAN+U (U = 2.3 eV on Co)", "starting_structure": "a calculated one from the Alexandria database"}, "values": {"neel_temperature_K": null, "mean_field_temperature_K": 9.5, "curie_weiss_temperature_K": -10, "model_keeps_the_order": true, "magnon_bandwidth_meV": 1.3, "fastest_magnon_speed_km_per_s": 1.0, "slowest_magnon_speed_km_per_s": 0.13, "mean_spins_with_what_they_induce_μB": {"Co": 4.0}, "chief_couplings": [{"pair": "Co–Co", "distance_Å": 4.8, "neighbours": 4, "spins": "half opposed", "J_meV": 0.03}, {"pair": "Co–Co", "distance_Å": 5.73, "neighbours": 2, "spins": "opposed", "J_meV": -1.1}, {"pair": "Co–Co", "distance_Å": 6.78, "neighbours": 4, "spins": "opposed", "J_meV": -0.06}, {"pair": "Co–Co", "distance_Å": 7.48, "neighbours": 8, "spins": "half opposed", "J_meV": -0.04}]}, "ground_state": {"method": "r²SCAN+U", "program": "dft", "energy_above_hull_meV_per_atom": 35, "magnetic_order": "antiferromagnetic"}, "notes_on_the_results": {"notes": ["They are fitted to E = −Σ J e·e over pairs of unit vectors, so a positive J favours parallel spins. There are 5 couplings, out to 8.9 Å, which take in those of longer bonds. Of the couplings, 1 is too small to tell from none, and taken as none. The fit misses the energies by 0.03 meV per spin, where those energies span 2.6 meV per spin. So large a misfit could hide weak couplings that matter, so the results are rough.", "All of one atom's couplings add up to: Co +2.46 meV. In such a sum each counts as positive where it favours this order. In the model, parallel spins lie 2.5 meV per spin above this order, with the structure held.", "In the model this order is stable against every small turn, so no spiral, canting or other order lies lower.", "In a classical Monte Carlo (UppASD) it orders at 3.2 K, against 9.5 K in mean field. In one direction the order has next to no stiffness, so the Monte Carlo's figure depends much on the shape of the sample that was simulated, and isn't given as a value."]}, "run_times": {"this_property": ["r²SCAN+U single point, 10 runs (spin-polarised): from 74 s (18 atoms, 32 k-points) to 4.3 min (36 atoms, 16 k-points) on 4 vCPUs (Intel Xeon), summing to 23 min.", "r²SCAN+U single point, 2 runs (36 atoms, 25 k-points, spin-polarised): 33 to 59 s each on 16 vCPUs (Intel Xeon).", "UppASD, classical Heisenberg Monte Carlo temperature scan with the model's ground state and spin waves (4 spins and 36 couplings per cell, supercells of some thousands of spins): 20 s on 16 vCPUs (AMD EPYC).", "Together these used 2.0 vCPU-hours."]}}